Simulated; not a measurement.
{"material": "amorphous Si₆₆H₃₄ at 2.218 g/cm³", "family": "covalent amorphous films", "design": {"base": "Si", "second": "H", "second_percent": 34, "third": null, "third_percent": 0, "fourth": null, "fourth_percent": 0, "packing": 103}, "nominal_atomic_percent": {"H": 34.0, "Si": 66.0}, "method": "One cell of this glass, which learned potentials quenched from the melt and DFT then relaxed. One cell's values scatter about the glass's. Springs hindered gas molecules from forming while it was hot, and where there is Si they also hinder any O from bonding to C or H. The density is an input. So fast a quench leaves far more dangling bonds than a real film has, and the composition may really crystallise or unmix. VASP then calculated the cells in r²SCAN+rVV10 at one k-point, without spin. A cell counts as relaxed if no force is over 0.15 eV/Å. A learned potential proposes how the ions follow a strain or a field, and directions in which it slides are pinned. That can leave one cell's modulus a fifth too high. The moduli are Voigt's averages, an upper bound. Neighbours are counted within 0.4 Å of the sum of their covalent radii but not across four-membered rings, and their means are over the atoms other than hydrogen. The mean bond length averages each kind of bond's median, and leaves out bonds to hydrogen. The formation energy is from the elements' crystals and molecules, whose runs had their own cutoff and k-meshes, with no correction. The electrons' responses are plain r²SCAN's. The spectrum is of independent electrons on a finer mesh, with the empty bands raised by HSE06's shift. The index is at 633 nm, from ε∞ in a finite field, with that spectrum's dispersion. A defect's absorption can pull a cell's index below √ε∞.", "check_against_measurements": {"summary": "Against measurements on deposited films, at their measured densities, this method's mean error, and its root-mean-square error in a change, were: Young's modulus 15% high and 31% (9 cases, and 4 with no value); index 31% high and 76% (10 cases, and 7 with no value); dielectric constant κ 4% low and 23% (13 cases, and 1 with no value). Over amorphous materials of all sorts, they were 1% high and 2% for 50 bond lengths, and 1% high and 13% for 53 coordination numbers. The index did no better than predicting no change. No formation energy or thermal conductivity was compared.", "properties": {"Young's modulus": {"bar": "missed, with an error in a change of 31%, against a bar of 22% and 143% for predicting no change", "least_change_taken_as_resolved": "37%"}, "dielectric constant κ": {"bar": "missed, with an error in a change of 23%, against a bar of 15% and 40% for predicting no change", "least_change_taken_as_resolved": "27%"}, "mean bond length": {"bar": "missed, with an error in a change of 2.7% among films, against a bar of 2% and 22% for predicting no change", "least_change_taken_as_resolved": "4%"}, "mean coordination number": {"bar": "missed, with an error in a change of 13% (15% among films), against a bar of 10% and 69% for predicting no change", "least_change_taken_as_resolved": "17%"}}, "failed": {"refractive index": "an error in a change of 76%, against a bar of 3.5% and 18% for predicting no change"}}, "atoms_in_the_cell": {"H": 44, "Si": 86}, "density_g_per_cm3": 2.218, "youngs_modulus_gpa": 91.352, "mean_coordination": 4.0, "mean_bond_length_angstrom": 2.33, "formation_energy_ev_per_atom": 0.241, "pressure_gpa": 5.001, "bulk_modulus_gpa": 64.019, "shear_modulus_gpa": 36.188, "failures": [], "structure_from_the_learned_potential": {"cubic_cell_side_angstrom": 12.257, "positions_angstrom": {"H": [[3.13, 1.225, 10.012], [9.78, 2.17, 0.021], [0.756, 8.495, 10.719], [2.066, 11.76, 2.578], [0.391, 6.202, 9.809], [1.402, 8.079, 8.625], [0.243, 0.015, 11.364], [11.982, 6.823, 7.616], [7.47, 2.063, 0.718], [8.067, 2.966, 2.704], [10.703, 6.608, 2.227], [1.89, 6.175, 7.813], [11.884, 4.631, 2.675], [7.281, 4.182, 0.443], [4.492, 0.562, 9.16], [7.979, 0.703, 7.127], [11.115, 2.61, 1.863], [1.005, 2.472, 5.963], [2.739, 8.308, 6.783], [1.722, 5.484, 11.529], [0.24, 3.993, 10.229], [5.791, 2.813, 8.384], [10.242, 11.496, 4.453], [8.999, 0.839, 1.811], [5.846, 5.564, 11.594], [9.237, 11.015, 2.327], [1.401, 4.46, 4.871], [7.045, 7.392, 6.39], [11.739, 5.569, 11.406], [0.412, 2.088, 8.203], [11.741, 6.009, 4.397], [2.529, 1.192, 6.738], [11.769, 0.858, 6.922], [11.185, 1.408, 4.499], [7.141, 0.429, 2.501], [9.283, 5.78, 7.221], [12.042, 7.332, 0.384], [9.671, 2.452, 4.174], [10.352, 3.338, 6.936], [10.085, 3.912, 10.99], [11.067, 4.865, 8.556], [11.032, 9.767, 3.504], [9.523, 5.885, 9.519], [4.039, 5.966, 11.584]], "Si": [[0.254, 0.834, 10.105], [7.334, 0.207, 8.377], [3.248, 2.707, 10.088], [0.316, 10.677, 0.882], [7.649, 10.021, 11.04], [5.296, 7.051, 3.931], [10.775, 6.05, 5.539], [4.333, 5.82, 5.576], [4.425, 2.231, 6.488], [1.777, 9.451, 4.158], [6.765, 1.217, 3.706], [5.07, 9.253, 8.311], [9.078, 8.77, 0.29], [2.243, 8.506, 10.876], [3.16, 8.13, 1.764], [10.801, 4.063, 1.842], [10.25, 8.319, 5.977], [3.161, 3.553, 7.953], [8.615, 1.77, 4.966], [8.134, 1.861, 9.845], [5.859, 8.498, 10.612], [4.77, 2.746, 11.887], [5.24, 8.254, 0.628], [8.606, 8.897, 4.472], [9.157, 8.655, 8.108], [0.928, 11.405, 5.024], [2.794, 6.255, 10.845], [3.308, 10.213, 9.705], [1.055, 2.871, 10.736], [9.895, 0.827, 0.638], [8.544, 9.702, 2.325], [2.167, 4.002, 1.937], [6.78, 6.397, 10.794], [2.419, 9.849, 0.481], [0.973, 3.137, 7.308], [3.104, 5.783, 8.58], [1.775, 6.258, 2.44], [12.071, 0.616, 1.489], [2.307, 11.973, 6.752], [3.923, 11.307, 11.705], [9.5, 11.561, 11.121], [7.789, 3.533, 6.22], [10.208, 0.816, 9.519], [4.935, 10.88, 3.132], [12.006, 7.235, 1.867], [0.146, 1.006, 3.777], [4.466, 4.145, 1.473], [10.919, 9.856, 11.695], [6.593, 5.683, 8.655], [6.792, 1.552, 11.766], [3.374, 0.23, 2.649], [11.337, 4.449, 7.167], [2.086, 5.954, 4.804], [8.772, 4.265, 2.88], [8.703, 6.44, 8.416], [7.334, 7.103, 4.95], [8.764, 6.544, 12.047], [0.144, 7.362, 8.932], [10.902, 8.955, 9.582], [7.332, 10.101, 8.068], [3.355, 1.09, 0.471], [5.638, 3.886, 5.411], [4.365, 10.9, 6.604], [6.384, 10.092, 1.596], [1.573, 11.557, 8.882], [8.694, 5.23, 4.95], [7.611, 10.522, 5.759], [5.514, 6.229, 1.764], [4.858, 6.92, 7.633], [5.126, 0.448, 7.818], [12.169, 9.557, 6.131], [5.833, 11.738, 5.0], [3.533, 1.859, 4.338], [3.983, 8.954, 3.756], [10.722, 12.196, 7.449], [9.396, 11.954, 5.595], [1.573, 7.942, 5.923], [1.298, 2.244, 0.642], [6.214, 11.538, 12.044], [7.569, 5.357, 1.319], [7.142, 3.455, 8.442], [11.992, 10.415, 8.227], [12.216, 9.343, 2.717], [10.501, 4.983, 11.933], [1.56, 2.928, 3.937], [5.296, 2.964, 3.318]]}}, "structure_relaxed_by_dft": {"cubic_cell_side_angstrom": 12.257, "positions_angstrom": {"H": [[3.102, 1.167, 10.059], [9.788, 2.15, 12.244], [0.811, 8.516, 10.75], [2.054, 11.769, 2.561], [0.395, 6.178, 9.854], [1.421, 8.036, 8.625], [0.228, 0.035, 11.388], [11.939, 6.764, 7.658], [7.498, 2.105, 0.713], [8.142, 3.014, 2.703], [10.705, 6.613, 2.23], [1.868, 6.101, 7.839], [11.948, 4.662, 2.54], [7.319, 4.206, 0.476], [4.508, 0.532, 9.165], [7.978, 0.716, 7.084], [11.088, 2.642, 1.817], [1.01, 2.327, 6.002], [2.715, 8.243, 6.832], [1.668, 5.512, 11.57], [0.244, 4.037, 10.225], [5.788, 2.814, 8.362], [10.266, 11.479, 4.448], [8.971, 0.813, 1.803], [5.844, 5.506, 11.62], [9.299, 11.018, 2.352], [1.319, 4.264, 4.795], [7.035, 7.393, 6.391], [11.657, 5.574, 11.314], [0.368, 2.165, 8.256], [11.672, 6.052, 4.328], [2.587, 1.137, 6.666], [11.805, 0.833, 6.893], [11.193, 1.408, 4.568], [7.124, 0.424, 2.425], [9.261, 5.816, 7.186], [12.072, 7.297, 0.365], [9.744, 2.492, 4.187], [10.452, 3.246, 6.684], [9.943, 3.914, 10.964], [10.968, 4.693, 8.476], [10.993, 9.696, 3.5], [9.55, 5.886, 9.487], [4.011, 5.905, 11.618]], "Si": [[0.212, 0.853, 10.12], [7.335, 0.196, 8.327], [3.221, 2.655, 10.088], [0.327, 10.69, 0.874], [7.635, 10.027, 11.055], [5.221, 7.09, 3.933], [10.785, 6.089, 5.533], [4.334, 5.799, 5.613], [4.443, 2.221, 6.462], [1.814, 9.443, 4.063], [6.816, 1.243, 3.64], [5.068, 9.276, 8.344], [9.073, 8.784, 0.293], [2.295, 8.509, 10.96], [3.172, 8.288, 2.105], [10.805, 4.1, 1.784], [10.257, 8.348, 5.972], [3.163, 3.502, 7.955], [8.66, 1.784, 4.919], [8.107, 1.868, 9.808], [5.797, 8.517, 10.656], [4.764, 2.754, 11.867], [5.188, 8.312, 0.735], [8.574, 8.899, 4.468], [9.186, 8.685, 8.114], [0.961, 11.391, 5.001], [2.774, 6.229, 10.872], [3.292, 10.23, 9.721], [1.032, 2.893, 10.731], [9.865, 0.807, 0.623], [8.556, 9.727, 2.327], [2.165, 4.014, 1.922], [6.73, 6.403, 10.829], [2.46, 9.836, 0.581], [0.977, 3.109, 7.277], [3.096, 5.742, 8.604], [1.808, 6.282, 2.481], [12.044, 0.622, 1.489], [2.32, 11.933, 6.767], [3.911, 11.317, 11.73], [9.513, 11.531, 11.091], [7.816, 3.526, 6.198], [10.178, 0.806, 9.486], [4.915, 10.88, 3.129], [12.023, 7.213, 1.854], [0.118, 0.998, 3.793], [4.464, 4.151, 1.46], [10.934, 9.836, 11.698], [6.592, 5.718, 8.67], [6.799, 1.581, 11.773], [3.365, 0.233, 2.658], [11.343, 4.398, 7.073], [2.094, 5.929, 4.838], [8.808, 4.333, 2.889], [8.714, 6.465, 8.402], [7.288, 7.095, 4.943], [8.729, 6.574, 12.034], [0.162, 7.321, 8.949], [10.955, 8.949, 9.586], [7.337, 10.104, 8.05], [3.343, 1.109, 0.489], [5.661, 3.877, 5.392], [4.372, 10.858, 6.565], [6.393, 10.165, 1.621], [1.567, 11.595, 8.913], [8.697, 5.255, 4.976], [7.596, 10.554, 5.737], [5.494, 6.252, 1.773], [4.83, 6.93, 7.66], [5.118, 0.425, 7.809], [12.207, 9.555, 6.114], [5.833, 11.82, 4.97], [3.571, 1.881, 4.305], [4.103, 9.107, 4.254], [10.745, 12.184, 7.425], [9.405, 11.957, 5.58], [1.615, 7.922, 5.869], [1.281, 2.251, 0.634], [6.215, 11.571, 12.041], [7.57, 5.404, 1.35], [7.131, 3.486, 8.412], [12.022, 10.41, 8.214], [12.185, 9.327, 2.69], [10.431, 4.986, 11.878], [1.564, 2.904, 3.903], [5.334, 2.982, 3.283]]}}, "run_times": ["melt and quenches on learned NEPs in LAMMPS, and an anneal on PET-MAD-S 1.6, 6 runs (129 to 130 atoms): 5,439 to 5,629 s each on 4 vCPUs (AMD EPYC).", "r²SCAN+rVV10 relaxation in VASP, 6 runs (129 to 130 atoms): 279 to 1,125 s each on 16 vCPUs (AMD EPYC, Intel Xeon).", "r²SCAN response to a field in VASP, with no result: 27 s on 16 vCPUs (Intel Xeon).", "r²SCAN+rVV10 elastic constants in VASP, 5 runs (129 to 130 atoms): 482 to 873 s each on 16 vCPUs (AMD EPYC, Intel Xeon).", "HSE06 levels in VASP, 4 runs (129 to 130 atoms): 53 to 93 s each on 16 vCPUs (AMD EPYC).", "r²SCAN optical spectrum in VASP, 4 runs (129 to 130 atoms): 209 to 343 s each on 16 vCPUs (AMD EPYC, Intel Xeon).", "r²SCAN response to a field in VASP, 3 runs (129 to 130 atoms): 547 to 696 s each on 16 vCPUs (AMD EPYC, Intel Xeon).", "r²SCAN+rVV10 force constants in VASP, 3 runs (129 to 130 atoms): 284 to 542 s each on 16 vCPUs (AMD EPYC, Intel Xeon).", "r²SCAN+rVV10 elastic constants in VASP, with no result: 602 s on 16 vCPUs (Intel Xeon)."]}